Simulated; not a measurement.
{"formula": "Ti4Sn2CN", "space_group": "P-3m1", "property": "relaxed structure and formation energy", "method": {"name": "r²SCAN", "program": "dft", "known_error": "On alloys and other crystals with few anions or none in our tests, it missed measured formation enthalpies by 0.05 eV per atom and volumes by 1.5% on average. Its competing phases and elements may have used any of our builds. Put on one zero, their energies agreed within 0.13 meV per atom in nine of ten, but about one magnetic run in fifty ended in another state."}, "notes": ["A learned potential took the relaxation's first steps, and DFT finished it. No distortion of lower symmetry was looked for, except any that an order of spins or orbitals brings, so the crystal may be unstable against one.", "The values with spin–orbit coupling rest on a further run, with no atom moved. All the others leave it out.", "The hull is built from a list of measured and predicted phases of these elements, in the same method. Most of those were relaxed by a learned potential and then loosely by DFT, which in a few left the potential's cell as it was.", "In our tests the cohesive energies of 22 transition metals missed by 0.4 eV per atom on average, and a compound carries its elements' errors in proportion.", "The states at the Fermi level are averaged over about 0.1 eV.", "A label such as Ti1 counts that element's sites, in the structure's order.", "Our list of phases has no other structure of this formula, so none was compared."], "structure": {"cell": {"a": 3.16, "c": 13.562}, "sites": [["Ti", "2d", "1/3", "2/3", 0.0822], ["Ti", "2d", "1/3", "2/3", 0.4227], ["Sn", "2d", "1/3", "2/3", 0.7475], ["C", "1a", 0, 0, 0], ["N", "1b", 0, 0, 0.5]], "relaxed_in": "r²SCAN", "before_relaxation": {"source": "a calculated one, made by putting other elements into a structure from the Materials Project or the Crystallography Open Database and relaxing it with the learned potential PET-OMat", "space_group": "P-3m1", "cell": {"a": 3.181, "c": 13.53}, "sites": [["Ti", "2d", "1/3", "2/3", 0.0816], ["Ti", "2d", "1/3", "2/3", 0.4217], ["Sn", "2d", "1/3", "2/3", 0.7468], ["C", "1a", 0, 0, 0], ["N", "1b", 0, 0, 0.5]]}}, "values": {"formation_energy_eV_per_atom": -0.98, "energy_above_hull_meV_per_atom": 5, "cohesive_energy_eV_per_atom": 5.69, "band_gap_eV": 0.0, "states_at_fermi_level_per_eV_per_atom": 0.58, "unenhanced_sommerfeld_coefficient_mJ_per_K2_per_mol_of_atoms": 1.36, "density_g_per_cm3": 6.44, "volume_Å3_per_atom": 14.66, "magnetic_order": "none", "formation_energy_with_spin_orbit_eV_per_atom": -0.98, "band_gap_with_spin_orbit_eV": 0.0, "states_at_fermi_level_with_spin_orbit_per_eV_per_atom": 0.58, "dimensions_of_bonding": 3, "is_polar": false, "nearest_neighbours_Å": {"Ti–N": 2.1, "Ti–C": 2.14, "Ti–Sn": 2.94}, "neighbours": {"Ti1": "3 C at 2.14 Å, 9 Ti (3 at 2.88 and 6 at 3.16 Å) and 3 Sn at 2.94 Å", "Ti2": "3 N at 2.10 Å, 9 Ti (3 at 2.78 and 6 at 3.16 Å) and 3 Sn at 2.94 Å", "Sn": "6 Ti at 2.94 Å and 6 Sn at 3.16 Å [anticuboctahedron]", "C": "6 Ti at 2.14 Å [CTi₆ octahedron, angles 85 to 95°]", "N": "6 Ti at 2.10 Å [NTi₆ octahedron, angles 83 to 97°]"}, "lowest_mixture_of_other_formulas": [{"formula": "Ti2SnC", "space_group": "P6_3/mmc", "share_of_atoms": 0.5, "formation_energy_eV_per_atom": -0.8, "structure_is_from": "the Materials Project"}, {"formula": "Ti6N5", "space_group": "C2/m", "share_of_atoms": 0.243, "formation_energy_eV_per_atom": -1.854, "structure_is_from": "Alexandria"}, {"formula": "Ti2Sn3", "space_group": "Cmce", "share_of_atoms": 0.184, "formation_energy_eV_per_atom": -0.303, "structure_is_from": "the Materials Project"}, {"formula": "Ti3SnN", "space_group": "Cmcm", "share_of_atoms": 0.073, "formation_energy_eV_per_atom": -1.076, "structure_is_from": "OQMD"}], "energy_above_that_mixture_meV_per_atom": 5}, "notes_on_the_results": {"notes": ["Through its 3 C, Ti1 shares edges with 3 Ti, and corners with 9 Ti (Ti–C–Ti 95 to 180°). Through its 3 N, Ti2 shares edges with 3 Ti, and corners with 9 Ti (Ti–N–Ti 97 to 180°). That count leaves out Sn.", "The formation energy is relative to ω-Ti (lower in r²SCAN than its usual form), grey Sn, graphite and N₂ molecules.", "No lower state came from starting with parallel or opposed spins. The relaxation ended with a net 0.09 μB in its cell of 8 atoms, which counts as only a trace, so the final run had no spin."]}, "run_times": {"relaxation_and_ground_state": ["The learned potential PET-MAD, first guess at the structure, which DFT may not use (8 atoms): 11 s on 4 vCPUs (Intel Xeon).", "r²SCAN single point, 8 runs: from 7 s (8 atoms, 288 k-points, light settings) to 25 s (16 atoms, 144 k-points, spin-polarised, light settings) on 4 vCPUs (AMD EPYC), summing to 1.9 min.", "r²SCAN single point, 2 runs (16 atoms, 144 k-points, spin-polarised, light settings): 12 to 16 s each on 16 vCPUs (AMD EPYC).", "r²SCAN relaxation, 2 runs (8 atoms): 11 s (972 k-points, 5 steps) and 17 s (432 k-points, spin-polarised, 6 steps) on 16 vCPUs (AMD EPYC).", "r²SCAN single point with band energies (8 atoms, 441 k-points, bands at 192 k-points): 7 s on 16 vCPUs (AMD EPYC).", "r²SCAN single point with density of states (8 atoms, 225 k-points, 1,800-point k-mesh for the density of states): 16 s on 4 vCPUs (AMD EPYC).", "r²SCAN+SOC single point with density of states (8 atoms, 225 k-points, 1,800-point k-mesh for the density of states): 19 s on 16 vCPUs (AMD EPYC).", "Together these used 31 vCPU-minutes."]}}